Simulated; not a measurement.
{"formula": "MnSn2SbSe5", "space_group": "Cmc2_1", "property": "effective masses", "method": {"name": "r²SCAN+rVV10 without spin–orbit coupling or phonons, as the bare bands' conductivity masses, averaged over each edge's carriers at 300 K", "program": "The DFT code and BoltzTraP2 26.3.1", "known_error": "We have no test on magnets, whose masses depend strongly on the functional."}, "notes": ["A carrier's mass is the harmonic mean over directions.", "The distance to the next band is the least at one k-point, among the states within 0.1 eV of the edge.", "The masses are averaged over magnetic domains.", "Spin–orbit coupling on its heavy atoms can change the masses markedly.", "The moments are held in their order, which a real crystal may have lost at 300 K. Another order, even of nearly the same energy, can halve or double a heavy mass.", "The remaining notes are on the crystal's structure and ground state.", "r²SCAN+rVV10 can choose the wrong magnetic order, or give one to a crystal that really has none."], "caution": "Some of these results are doubtful; see the notes after them.", "values": {"electron_mass_mₑ": 0.47, "electron_masses_by_direction_mₑ": {"along c": 0.32, "along b": 0.58, "along a": 0.67}, "electron_density_of_states_mass_mₑ": 0.63, "effective_density_of_conduction_states_at_300_K_per_cm3": 1.3e+19, "distance_to_the_next_conduction_band_of_its_spin_eV": 0.31, "hole_mass_mₑ": 2.3, "hole_masses_by_direction_mₑ": {"along a": 1.9, "along c": 1.9, "along b": 4.5}, "hole_density_of_states_mass_mₑ": 5.5, "effective_density_of_valence_states_at_300_K_per_cm3": 3.2e+20, "distance_to_the_next_valence_band_of_its_spin_eV": 0.0}, "structure": {"cell": {"a": 4.024, "b": 17.89, "c": 12.804}, "sites": [["Mn", "4a", 0, 0.0339, 0], ["Sn", "4a", 0, 0.3725, 0.1682], ["Sn", "4a", 0, 0.3916, 0.781], ["Sb", "4a", 0, 0.2832, 0.4576], ["Se", "4a", 0, 0.021, 0.676], ["Se", "4a", 0, 0.0979, 0.4347], ["Se", "4a", 0, 0.156, 0.0934], ["Se", "4a", 0, 0.2354, 0.8033], ["Se", "4a", 0, 0.4226, 0.3908]], "relaxed_in": "r²SCAN+rVV10", "starting_structure": "a calculated one from the Alexandria database"}, "ground_state": {"method": "r²SCAN+rVV10", "program": "dft", "energy_above_hull_meV_per_atom": 66, "magnetic_order": "antiferromagnetic"}, "notes_on_the_results": {"notes": ["The real crystal may be a metal, without these band edges.", "The magnetic cell is twice as large as the crystal's primitive cell. That folds the bands, so the next band can be the same one, brought from another wavevector.", "The remaining notes are on the crystal's structure and ground state.", "The ground state's band edges weren't searched for again with spin–orbit coupling, so its gap with that may be too wide.", "Calculated moments can open a gap as narrow as this crystal's in one that is really a metal, as r²SCAN's do in TaSe₂, though a real gap may also be wider."]}, "run_times": {"this_property": ["r²SCAN+rVV10 single point with band energies, 7 runs (36 atoms, 72 k-points, spin-polarised): from 83 s (bands at 2 k-points) to 16 min (bands at 320 k-points) on 16 vCPUs (AMD EPYC), summing to 58 min.", "BoltzTraP2, band interpolation and Boltzmann transport (36 atoms, 16 bands, 671 irreducible k-points): 20 s on 4 vCPUs (AMD EPYC).", "Together these used 15 vCPU-hours."]}}